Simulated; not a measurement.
{"formula": "Sr2TiPt4Sn3", "space_group": "P-4m2", "property": "Mössbauer parameters", "of": {"nucleus": "119Sn"}, "method": {"name": "r²SCAN", "program": "dft", "known_error": "In our tests its isomer shifts missed 27 measured ones by 0.12 mm/s on average, and its splittings were typically a quarter off, and too large for tin(II)."}, "notes": ["The parameters are for atoms at rest. Velocities are for the γ ray of 23.87 keV. The splitting has the sign of eQVzz, for the excited level's tabulated quadrupole moment Q of −132 mb (Stone, IAEA, INDC(NDS)-0833, 2021). A site's number counts its element's sites in the structure's order.", "The hyperfine field rests on the calculated magnetic order, leaves out its orbital and dipolar parts, and isn't given as a value. At Sb in Pd₂MnSb it was 15% too large (Phys. Rev. C 13, OSTI 7362589).", "The isomer shift is against CaSnO₃ or SnO₂, from the density at the nucleus by a straight line that is fitted to the measured shifts of 27 sites. How well it ranks similar crystals hasn't been tested.", "Spin–orbit coupling is left out, which can move the gradients at and beside Pt and Sn. In our tests it moved some heavy elements' by next to nothing, and Bi's in Bi₂Se₃ by over half.", "The gradients are those of the magnetic state, whose order, uneven filling of the orbitals or slight distortion can give a site a gradient or an asymmetry that the structure's symmetry forbids.", "The remaining notes are on the crystal's structure and ground state.", "r²SCAN can give a metal moments that are too large, or that the real one lacks, and can choose the wrong order."], "caution": "The crystal's structure or ground state is in some doubt; see the notes after the results.", "values": {"sites": {"Sn1": {"isomer_shift_mm_per_s": 1.47, "quadrupole_splitting_mm_per_s": -0.19, "Vzz_1e21_V_per_m2": 2.27, "asymmetry": 0, "Vzz_axis": "along c", "contact_hyperfine_field_T": null}, "Sn2": {"isomer_shift_mm_per_s": 1.65, "quadrupole_splitting_mm_per_s": 0.28, "Vzz_1e21_V_per_m2": -3.31, "asymmetry": 0.48, "Vzz_axis": "along c (towards a neighbouring Pt)", "contact_hyperfine_field_T": null}}, "mean_isomer_shift_mm_per_s": 1.59}, "structure": {"cell": {"a": 4.581, "c": 10.755}, "sites": [["Sr", "2g", 0, 0.5, 0.2556], ["Ti", "1a", 0, 0, 0], ["Pt", "1c", 0.5, 0.5, 0.5], ["Pt", "1d", 0, 0, 0.5], ["Pt", "2g", 0, 0.5, 0.8734], ["Sn", "1b", 0.5, 0.5, 0], ["Sn", "2g", 0, 0.5, 0.6282]], "relaxed_in": "r²SCAN", "starting_structure": "a calculated one from the Alexandria database"}, "ground_state": {"method": "r²SCAN", "program": "dft", "energy_above_hull_meV_per_atom": 81, "magnetic_order": "antiferromagnetic", "kind_of_order_is_decided_in_this_method": false}, "notes_on_the_results": {"notes": ["At Sn1 the calculation gives a contact hyperfine field of size 8.7 T.", "At Sn2 the calculation gives a contact hyperfine field of size 4.4 T.", "By Löwdin's projections, Sn1's valence shell holds 1.35 s and 3.06 p electrons, of which the p orbital along the axis of Vzz holds 0.99 electrons, and the two across it 1.03 each on average; Sn2's valence shell holds 1.36 s and 2.83 p electrons, of which the p orbital along the axis of Vzz holds 0.94 electrons, and the two across it 0.94 each on average. These counts move charge from anions to cations, so they compare only between sites with like neighbours, and to about 0.03 electron. In our tests an imbalance of under 0.2 electron followed the gradient poorly. In a few test crystals an s electron was worth about +3.6 mm/s of shift, and a p electron −0.4.", "The remaining notes are on the crystal's structure and ground state.", "The magnetic order is undecided, since the lowest states are too close to rank with confidence."]}, "run_times": {"this_property": ["r²SCAN single point with electric field gradients, 2 runs (20 atoms, spin-polarised): 1.7 min (256 k-points) and 2.0 min (392 k-points) on 16 vCPUs (Intel Xeon).", "r²SCAN single point (20 atoms, 256 k-points, spin-polarised): 2.1 min on 16 vCPUs (Intel Xeon).", "Together these used 93 vCPU-minutes."]}}